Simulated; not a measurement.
{"formula": "Cu2ZnGeTe4", "space_group": "I-42m", "property": "dilute substitutional solute", "of": {"solute": "B", "on_the_site_of": "Ge"}, "method": {"name": "r²SCAN+rVV10 supercell, relaxed in a fixed cell and corrected for its strain", "program": "dft", "known_error": "In pure non-magnetic metals, plain r²SCAN missed 22 measured heats of solution by 0.13 eV on average and up to 0.5, 32 changes of volume by 0.6 Å³ and up to 3.8, with transition metals' the worst, and 18 bindings with a vacancy by 0.07 eV and up to 0.2, and all three heats at saturation were 0.3 to 0.7 eV too high; no compound was checked."}, "notes": ["One atom of B took the place of one of Ge in a supercell of 48 atoms that repeats every 11.2 Å, and the atoms were relaxed in the fixed cell.", "The values leave out spin–orbit coupling.", "The remaining notes are on the crystal's structure and ground state.", "r²SCAN+rVV10 puts Cu's and Ag's filled d levels too high, so such a compound's gap is typically 0.6 to 1.1 eV too narrow, and can close."], "caution": "Some of these results are doubtful; see the notes after them.", "structure": {"cell": {"a": 5.994, "c": 11.917}, "sites": [["Cu", "4d", 0, 0.5, 0.25], ["Zn", "2a", 0, 0, 0], ["Ge", "2b", 0, 0, 0.5], ["Te", "8i", 0.2487, 0.2487, 0.3674]], "relaxed_in": "r²SCAN+rVV10", "starting_structure": "a calculated one from the Materials Project"}, "values": {"replaces": "Ge", "heat_of_solution_from_its_element_eV": 0.91, "chemical_potential_of_the_replaced_atom_for_that_heat_from_its_element_eV": -0.14, "heat_of_solution_at_saturation_eV": 0.91, "change_of_volume_Å3_per_solute_atom": -26.2}, "ground_state": {"method": "r²SCAN+rVV10", "program": "dft", "energy_above_hull_meV_per_atom": 14, "magnetic_order": "none"}, "notes_on_the_results": {"notes": ["Its heat of solution on Ge is 0.91 eV, counted from α-rhombohedral B (space group R-3m). That is for the growth of the host that favours the solute most, with a chemical potential, counted from the element at 0 K, of −0.14 eV for Ge, in equilibrium with elemental Te and solid GeTe from Alexandria. None of the compounds of B that were calculated would form first in that growth, so the heat at saturation is the same. The higher the heat at saturation, the less dissolves there. The other elements' sites weren't calculated, and may be cheaper.", "Relaxing moves the nearest atoms: 4 Te by 0.30 Å inwards. The B stays on the site, and as nearest neighbours has 4 Te at 2.34 Å. By the cell's stress and the host's bulk modulus, each atom of B would shrink the crystal by 26.2 Å³, or 98% of a mean atom's volume. For the fixed cell's strain, 0.06 eV has been taken off its energy there. For a large misfit, larger cells changed the heats by up to 0.2 eV in our three tests, and may change them by more. This state has no moments, and no run started with one on the solute.", "No site between the atoms was calculated, and B usually prefers one in a metal. The cell was relaxed again after the B had been pushed 0.3 Å off its place, so that no symmetry could hold it. That gained no more than 0.02 eV. A lower form may still have been missed. Zero-point motion and the entropy of vibrations are left out.", "Only the neutral solute was calculated. The host's bands only touch or overlap slightly, so the real crystal may have a gap, and a charged solute may then cost less."]}, "run_times": {"this_property": ["Choice of a supercell: 3 s on 16 vCPUs (AMD EPYC).", "r²SCAN+rVV10 single point (8 atoms, 840 k-points): 34 s on 16 vCPUs (AMD EPYC).", "r²SCAN+rVV10 single point, 4 runs: from 42 s (8 atoms, 840 k-points) to 4.2 min (48 atoms, 140 k-points) on 16 vCPUs (AMD EPYC), summing to 6.7 min.", "r²SCAN+rVV10 relaxation in a fixed cell, 3 runs (48 atoms, 12 k-points, 5 steps): 50 to 69 s each on 16 vCPUs (AMD EPYC), summing to 2.9 min.", "Together these used 2.7 vCPU-hours.", "Its runs, timed or not, include those on the perfect crystal, but not any shared ones behind its elements' energies and its competing phases."]}}